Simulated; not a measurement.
{"formula": "MnAs", "space_group": "P6_3/mmc", "property": "Bader charges", "method": {"name": "r²SCAN, with Bader's analysis of the density", "program": "our DFT code", "known_error": "In our tests on over 100 crystals, our DFT code's and VASP's mean charges of an element differed by 0.01 e in the median, and by about 0.3 e at most, in perchlorates, where our DFT code's match a calculation with all the electrons."}, "notes": ["A Bader charge is not an oxidation state: in a salt it's usually smaller, and in an alloy it also counts how the atoms share the space.", "Our own script averages the atoms' charges, and gives any maximum of the density on a bond between two like atoms of a non-metal or metalloid to those atoms.", "Electrons between the atoms, as in an electride, count as an atom's unless the density has a maximum there.", "The remaining notes are on the crystal's structure and ground state.", "r²SCAN can give a metal moments that are too large, or that the real one lacks, and can choose the wrong order.", "r²SCAN's large moments on Mn made several metals' volumes over 5% too large in our tests."], "structure": {"cell": {"a": 3.748, "c": 5.707}, "sites": [["Mn", "2a", 0, 0, 0], ["As", "2c", "1/3", "2/3", 0.25]], "relaxed_in": "r²SCAN", "starting_structure": "a measured one from the Crystallography Open Database"}, "values": {"mean_charges_e": {"Mn": 0.89, "As": -0.89}, "mean_basin_volumes_Å3": {"Mn": 11.6, "As": 23.1}}, "ground_state": {"method": "r²SCAN", "program": "our DFT code", "energy_above_hull_meV_per_atom": 0, "magnetic_order": "ferromagnetic"}, "run_times": {"this_property": ["Our DFT code, r²SCAN single point with Bader charges (4 atoms, 3,600 k-points, spin-polarised): 47 s on 4 vCPUs (AMD EPYC)."]}}